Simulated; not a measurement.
{"formula": "CsLiFe2Br8", "space_group": "C2/m", "property": "altermagnetism and spin splitting", "method": {"name": "r²SCAN+U+rVV10 (U = 2.5 eV on Fe)", "program": "dft", "known_error": "Its classing of a given order agreed with a second analysis for all 137 antiferromagnets in our tests, so it is as sure as the calculated order and structure."}, "notes": ["In the calculated order, spins are opposed in all of the Fe–Fe pairs at 4.96 Å and in none at 5.81 Å. The real crystal's pattern can be another.", "The remaining notes are on the crystal's structure and ground state.", "In our tests on five chlorides and bromides, the gap in r²SCAN with a U was up to 1.5 eV too narrow.", "r²SCAN+U+rVV10 can choose the wrong magnetic order, or give one to a crystal that really has none."], "values": {"is_altermagnet": false, "largest_spin_moment_within_a_sphere_μB": 3.89}, "structure": {"cell": {"a": 10.819, "b": 7.568, "c": 9.953, "beta": 102.07}, "sites": [["Cs", "2a", 0, 0, 0], ["Li", "2c", 0, 0, 0.5], ["Fe", "4i", 0.4027, 0, 0.7047], ["Br", "4i", 0.2469, 0, 0.5029], ["Br", "4i", 0.3259, 0, 0.9092], ["Br", "8j", 0.037, 0.2525, 0.7052]], "relaxed_in": "r²SCAN+U+rVV10 (U = 2.5 eV on Fe)", "starting_structure": "a calculated one from the Alexandria database"}, "ground_state": {"method": "r²SCAN+U+rVV10", "program": "dft", "energy_above_hull_meV_per_atom": 37, "magnetic_order": "antiferromagnetic"}, "notes_on_the_results": {"notes": ["It isn't an altermagnet, since a translation takes one spin's atoms to the other's, which makes the two spins' bands the same at every k-point. None of the orders that were searched is one."]}}